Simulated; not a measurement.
{"step": "SiBr3N(CH3)2* → SiBr2N(CH3)2* + Br*", "face": "tetragonal MoSi₂(110)", "about": "Part of a network of reactions for the thermal atomic layer deposition of MoSi2 on itself. The slab was cut from the crystal at rev-vdW-DF2's lattice (a = 3.215, c = 7.867 Å), and is 6.8 Å thick, with its lowest 50% of atoms held and Mo and Si outermost. In rev-vdW-DF2 its surface energy is 8% above that of the lowest face that was tried, (112), at chemical potentials midway between those of the film's equilibria with its two neighbouring solids. In rev-vdW-DF2's tests of this slab with Cl, CO and an adatom, a finer k-mesh than the energies' moved an energy of adsorption by up to 0.005 eV (0.2%), a wider cell (where the site was the same) by 0.007 eV (0.3%), and more held layers by 0.04 eV (2.1%), where the percentages are of those energies' mean size. The film is taken to be this form of the crystal, though it may grow in another, or be amorphous.", "method": "Plane-wave PAW DFT in our DFT code. rev-vdW-DF2 made the structures and vibrations, from starts that learned potentials proposed, and r²SCAN+rVV10, optB88-vdW and RPBE are single points on those structures. optB88-vdW is close kin to rev-vdW-DF2, so their agreement shows little, and RPBE has no dispersion, so it binds large fragments too weakly. A star marks what is adsorbed. Each fragment is alone in its cell on a clean face, where a film that grows is crowded and rough. Energies are electronic, with no zero-point energy unless they say so. The slab is Mo28Si56, with its lowest 42 atoms held, in a cell of 1.25 nm² by 27.5 Å, with a dipole correction. Its k-mesh is 2×2 shifted for structures and 3×3 for energies, which are extrapolated from a Gaussian smearing of 0.2 eV. Each energy had a search for lower electronic states. rev-vdW-DF2's also tested for a magnet, and the other methods have spin only where it found one. Wavenumbers are with the slab held still, so by the reduced mass the stretch of a bond to one of its atoms is too low, by up to about half where that atom is much the lighter. Reactants and products are each at their lowest found, and apart, from runs that aren't among those timed here. For a metal complex that any cycle doses, a whole silane, H2, O2, O3 and N2O, that is only among the forms in which it lands from the gas. Free molecules and solids were relaxed in rev-vdW-DF2 too, in cells and meshes of their own, and each method has one cutoff for them and the slab. Atoms count as bonded within 1.22 times the sum of their covalent radii plus 0.1 Å, and hollows of different stacking aren't told apart.", "search": "The learned potential PET-MAD began 18 scans and 40 guesses with the bonds half made, and refined the lowest. Another learned potential climbed from 32 copies of the lowest tops. DFT tried 3 of the lowest paths, and a lower one may exist. Moves between sites and conformers are taken to be faster than the step. One calculator jumped between all these structures, which is the likely cause of any warning on its trajectory's energy.", "known_errors": ["Against 15 barriers of small molecules on Ru, Rh, Ir and NiAl, derived from measurements (three are those of functionals that match molecular beams, one of them RPBE), the mean absolute error was 0.41 eV (46% of the mean size) in rev-vdW-DF2, 0.50 (55%) in r²SCAN+rVV10, 0.35 (39%) in optB88-vdW and 0.16 (18%) in RPBE. On average rev-vdW-DF2 put the 7 from the gas 0.56 eV (77%) too low, the 5 splittings on the surface 0.29 eV (31%) too low and the 3 recombinations 0.28 eV (22%) too high. In rev-vdW-DF2, 29 differences between them of over 0.2 eV (0.87 on average) were 58% off, and 86% had the right sign. So rev-vdW-DF2 missed our pass mark (0.2 eV and 25%, with differences under 50% off and 85% right in sign). RPBE met it. Trends between faces are barely tested. No measured case had a halogen, a precursor or a large ligand, or was on Mo or a silicide.", "A random 162 steps were searched again on PET-MAD alone, about three times as hard and from another seed. In rev-vdW-DF2 its top was over 0.1 eV lower (about 14% of a typical barrier) in 24, and that much higher in 11. Only 10 of the lower ones were converged saddles that lead to the products, and those were at most 0.5 eV lower.", "As a test of the program alone, VASP made r²SCAN+rVV10 single points on the same structures for 1099 steps of smaller fragments without spin. Its barriers differed from our DFT code's by a mean 0.004 eV (0.6% of their mean size), and by at most 0.03."], "outcome": "The top is a saddle that was converged on DFT's forces, with a negative curvature along its mode. DFT relaxations from its two sides gave the structures before and after it. Those could stop at 0.05 eV/Å, so either may be a shelf and no true minimum.", "top_above_the_reactants_eV": {"rev-vdW-DF2": 0.15, "r²SCAN+rVV10": 0.14, "optB88-vdW": 0.16, "RPBE": 0.42, "range": "0.28 eV, 129% of their mean size (0.02 eV without RPBE)"}, "top_above_the_free_molecule_eV": {"rev-vdW-DF2": -2.13, "r²SCAN+rVV10": -2.0, "optB88-vdW": -2.18, "RPBE": -0.19, "range": "1.99 eV, 122% of their mean size (0.18 eV without RPBE)", "signs": "agree"}, "reaction_energy_eV": {"rev-vdW-DF2": -0.43, "r²SCAN+rVV10": -0.49, "optB88-vdW": -0.42, "RPBE": -0.38, "range": "0.11 eV, 26% of their mean size (0.07 eV without RPBE)", "signs": "agree"}, "rates": {"about": "By transition-state theory, at kT/h over the highest in free energy of the top and the two sides, with no tunnelling, diffusion or count of equivalent paths. Where two fragments meet, a constant is per site, and is to be multiplied by both coverages. The adsorbate's atoms vibrate harmonically on a rigid slab, with imaginary modes and those under 50 cm⁻¹ raised to that, which understates the entropy of what is loosely bound.", "°C": [200, 300, 400], "forward": {"rev-vdW-DF2_zero_point_change_to_the_top_eV": 0.02, "rev-vdW-DF2_prefactor_over_the_top_at_300_°C_per_s": "1.3e+11", "log10_rate_constant_per_s": {"rev-vdW-DF2": [9.3, 9.6, 9.8], "r²SCAN+rVV10": [9.5, 9.7, 9.9], "optB88-vdW": [9.2, 9.5, 9.7], "RPBE": [6.5, 7.2, 7.8], "range": [3.0, 2.5, 2.1], "range_without_RPBE": [0.3, 0.2, 0.2]}}, "backward": {"rev-vdW-DF2_zero_point_change_to_the_top_eV": 0.07, "rev-vdW-DF2_prefactor_over_the_top_at_300_°C_per_s": "1.8e+11", "log10_rate_constant_per_s": {"rev-vdW-DF2": [4.3, 5.5, 6.3], "r²SCAN+rVV10": [3.9, 5.1, 6.0], "optB88-vdW": [4.4, 5.6, 6.4], "RPBE": [2.0, 3.6, 4.7], "range": [2.4, 2.0, 1.7], "range_without_RPBE": [0.5, 0.5, 0.4]}}, "from_the_gas": {"about": "Of an ideal gas that is trapped at every collision, and then either leaves or takes this step, on 15 sites a nm².", "collisions_per_site_and_s_at_10_Pa": [4600.0, 4200.0, 3800.0], "log10_chance_per_collision": {"rev-vdW-DF2": [0.0, 0.0, 0.0], "r²SCAN+rVV10": [0.0, 0.0, 0.0], "optB88-vdW": [0.0, 0.0, 0.0], "RPBE": [-5.2, -5.4, -5.5], "range": [5.2, 5.4, 5.5], "range_without_RPBE": [0.0, 0.0, 0.0]}}}, "in_rev-vdW-DF2": {"apart": {"SiBr3N(CH3)2*": "Si to 1 Si; Br to 1 Mo (×3)", "Br*": "Br to 1 Mo", "SiBr2N(CH3)2*": "Si to 1 Mo; Br to 1 Mo"}, "along_the_path": {"before": {"eV_against_the_top_on_the_structures_mesh": -0.09, "parting_Si10–Br12_Å": 2.62, "bonded": "N to 1 Mo; Si to 1 Si; Br to 1 Mo (×2)"}, "top": {"eV_against_the_top_on_the_structures_mesh": 0.0, "parting_Si10–Br12_Å": 3.75, "bonded": "N to 1 Mo; Si to 1 Mo and 1 Si; Br to 1 Mo (×2)"}, "after": {"eV_against_the_top_on_the_structures_mesh": -0.65, "parting_Si10–Br12_Å": 4.03, "bonded": "N to 1 Mo; Si to 1 Mo and 2 Si; Br to 1 Mo; Br to 1 Mo and 1 Si"}}, "at_the_top": {"bonds_to_the_slab_Å": {"N5–Mo(s)": [2.4], "Si10–Si(s)": [2.35], "Si10–Mo(s)": [3.18], "Br11–Mo(s)": [2.78], "Br12–Mo(s)": [2.6]}, "own_bonds_Å": {"C1–N5": 1.49, "N5–C6": 1.49, "N5–Si10": 1.84, "Si10–Br11": 2.43, "Si10–Br13": 2.27}, "bader_charge_e": -0.9, "bader_charges_e": {"C1": 0.28, "N5": -1.36, "C6": 0.28, "Si10": 1.46, "Br11": -0.54, "Br12": -0.53, "Br13": -0.61}, "work_function_eV": {"clean": 4.45, "with_it": 4.56}, "d_band_centre_of_the_bonded_atoms_when_clean_eV": -0.11, "largest_move_of_a_slab_atom_Å": 0.19, "wavenumbers_cm-1": "16i 28 39 48 69 78 98 112 124 159 169 199 202 231 292 317 342 357 419 471 573 876 985 1068 1085 1129 1197 1380 1406 1419 1429 1438 1446 2910 2922 2978 2993 3012 3020", "structure_Å": "C1 0.00 0.00 3.02; H2 -0.96 0.25 2.56; H3 0.68 0.86 2.91; H4 -0.16 -0.19 4.10; N5 0.61 -1.19 2.38; C6 1.92 -1.43 3.06; H7 2.37 -2.37 2.73; H8 2.60 -0.60 2.81; H9 1.79 -1.47 4.15; Si10 -0.49 -2.67 2.40; Br11 -2.86 -2.18 2.64; Br12 0.34 -6.33 2.49; Br13 -0.18 -3.50 4.50; Mo(s) 0.95 -1.16 0.00; Si(s) -0.70 -3.32 0.15; Mo(s) -3.30 -2.69 -0.06; Mo(s) 0.15 -5.78 -0.04"}}, "notes": ["Past the top further bonds part, to give SiBrN(CH3)2* + 2 Br*, so the path doesn't end at the equation's products, and any backward rate follows only from detailed balance."], "run_times": ["a search for a fragment's poses with the learned potential PET-MAD (97 atoms): 1,099 s on 16 vCPUs (AMD EPYC).", "a search for a step's saddles with the learned potential PET-MAD (97 atoms): 760 s on 16 vCPUs (AMD EPYC).", "rev-vdW-DF2 search for a saddle and its ends in our DFT code, with the learned potential PET-MAD choosing the steps, 2 runs (97 atoms): 157 to 2,850 s each on 16 vCPUs (AMD EPYC, Intel Xeon).", "rev-vdW-DF2 relaxation of a slab in our DFT code (84 atoms): 23 s on 16 vCPUs (AMD EPYC).", "rev-vdW-DF2 single point on a slab in our DFT code, with a search for lower electronic states, 3 runs (84 to 97 atoms): 55 to 389 s each on 16 vCPUs (AMD EPYC, Intel Xeon).", "r²SCAN+rVV10 single point on a slab in our DFT code, with a search for lower electronic states, 2 runs (84 to 97 atoms): 158 to 185 s each on 16 vCPUs (AMD EPYC, Intel Xeon).", "optB88-vdW single point on a slab in our DFT code, with a search for lower electronic states, 2 runs (84 to 97 atoms): 56 to 57 s each on 16 vCPUs (AMD EPYC, Intel Xeon).", "RPBE single point on a slab in our DFT code, with a search for lower electronic states, 2 runs (84 to 97 atoms): 41 to 76 s each on 16 vCPUs (AMD EPYC, Intel Xeon).", "searches for saddles and their ends with a learned potential, and not DFT (97 atoms): 25 s on one shared H100.", "rev-vdW-DF2 force constants of an adsorbate by finite differences in our DFT code, 3 runs (97 atoms): 432 to 1,328 s each on 16 vCPUs (AMD EPYC, Intel Xeon)."]}